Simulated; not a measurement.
{"formula": "ZnV2O6", "space_group": "C2/m", "property": "spin–orbit splittings at the band edges", "method": {"name": "r²SCAN with spin–orbit coupling", "program": "dft", "known_error": "In our tests on 11 semiconductors with no atom heavier than tellurium, r²SCAN's split-off energies were typically 5% under the measured ones (in Carrier and Wei, arXiv:cond-mat/0403409), while its gaps are usually too narrow, and its spin splittings have had only one test against measurement (Sakano et al., arXiv:1205.3005)."}, "notes": ["The bands, and so the gap, were made self-consistent with spin–orbit coupling, with no atom moved.", "The crystal has an inversion, which with time reversal keeps every level twofold, so no band's spins are split.", "Coordinates of k are in the reciprocal axes of the conventional cell.", "The remaining notes are on the crystal's structure and ground state.", "A measured crystal that otherwise matches it is reported with a distortion to a lower symmetry, which the calculated one lacks.", "In our tests on thirteen oxides of pentavalent V, the gap in r²SCAN was from 13% narrower than the measured one to 30% wider, and more often wider."], "values": {"r²SCAN_gap_without_the_coupling_eV": 2.62, "r²SCAN_gap_with_the_coupling_eV": 2.62, "valence_top_at": "zone-boundary point k = (0.5, 0.5, −0.5)", "conduction_bottom_at": "near k = (0.52, 0.39, −0.54)", "valence_spin_splitting_meV": 0, "valence_spin_splitting_coefficient_α_eV_Å": 0, "conduction_spin_splitting_meV": 0, "conduction_spin_splitting_coefficient_α_eV_Å": 0}, "measured": ["Measured: band gap 2.09 eV (powder, diffuse reflectance)."], "structure": {"cell": {"a": 9.265, "b": 3.478, "c": 6.633, "beta": 110.35}, "sites": [["Zn", "2a", 0, 0, 0], ["V", "4i", 0.1958, 0, 0.6607], ["O", "4i", 0.0379, 0, 0.7276], ["O", "4i", 0.3059, 0, 0.4325], ["O", "4i", 0.3458, 0, 0.8888]], "relaxed_in": "r²SCAN", "starting_structure": "a measured one from the Crystallography Open Database"}, "ground_state": {"method": "r²SCAN", "program": "dft", "energy_above_hull_meV_per_atom": 4, "magnetic_order": "none"}, "notes_on_the_results": {"notes": ["Without the coupling, neither edge is a threefold level that lies clear of the other bands, so no split-off energy is given.", "The remaining notes are on the crystal's structure and ground state.", "The crystal's relaxation began in space group C2 with 9 atoms in the primitive cell, and ended within 0.03 Å of the higher symmetry of space group C2/m."]}, "run_times": {"this_property": ["r²SCAN+SOC single point with band energies (9 atoms, 108 k-points, with a search for the band edges): 63 s on 16 vCPUs (AMD EPYC)."]}}